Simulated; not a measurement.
{"formula": "CuAuGa2S4", "space_group": "I-4", "property": "infrared spectrum", "method": {"name": "r²SCAN, from the harmonic vibrations at Γ and the Born charges", "program": "dft", "known_error": "In our tests of r²SCAN on 200 measured infrared and Raman lines of 41 crystals, half of the frequencies were within 1.6% and nine in ten within 7%, soft ones worst, but no intensity was compared with a measurement."}, "notes": ["By symmetry, the optical modes are 3A, seen in Raman spectra alone; and 6B + 6E, seen in both Raman and infrared spectra.", "Only a few kinds of bond are examined in naming a mode's motion, so it may also stretch others.", "The lines are at their harmonic, transverse frequencies. Stability away from Γ wasn't calculated. Intensities are areas, averaged over directions and for a mole of the formula as it's written. A relative one has the largest as 100, and is null where symmetry forbids the line. Brackets give the direction of the field that is absorbed. Only the main shares of the kinetic energy are given.", "The values leave out spin–orbit coupling.", "The remaining notes are on the crystal's structure and ground state.", "r²SCAN puts Cu's and Ag's filled d levels too high, so such a compound's gap is typically 0.6 to 1.1 eV too narrow, and can close."], "caution": "Some of these results are doubtful; see the notes after them.", "values": {"infrared_active_lines": 12, "strongest_line_cm-1": 313, "its_intensity_km_per_mol": 785, "total_intensity_km_per_mol": 2244, "highest_polar_longitudinal_frequency_cm-1": 389, "lines": [{"frequency_cm-1": 19, "symmetry": "E (⊥ c)", "relative_intensity": 0, "raman_active": true, "kinetic_energy": "Au 54%, Cu 17%"}, {"frequency_cm-1": 32, "symmetry": "B (∥ c)", "relative_intensity": 0, "raman_active": true, "kinetic_energy": "Au 59%, Ga 25%"}, {"frequency_cm-1": 92, "symmetry": "B (∥ c)", "relative_intensity": 0, "raman_active": true, "kinetic_energy": "Cu 66%, Ga 25%"}, {"frequency_cm-1": 105, "symmetry": "E (⊥ c)", "relative_intensity": 1, "raman_active": true, "kinetic_energy": "Cu 42%, Ga 42%"}, {"frequency_cm-1": 154, "symmetry": "E (⊥ c)", "relative_intensity": 2, "raman_active": true, "kinetic_energy": "Ga 56%, Cu 20%, S 19%"}, {"frequency_cm-1": 189, "symmetry": "B (∥ c)", "relative_intensity": 0, "raman_active": true, "kinetic_energy": "Ga 72%, S 16%"}, {"frequency_cm-1": 223, "symmetry": "B (∥ c)", "relative_intensity": 42, "raman_active": true, "kinetic_energy": "S 77%"}, {"frequency_cm-1": 242, "symmetry": "E (⊥ c)", "relative_intensity": 44, "raman_active": true, "kinetic_energy": "S 81%"}, {"frequency_cm-1": 285, "symmetry": "A", "relative_intensity": null, "raman_active": true, "kinetic_energy": "S 100%"}, {"frequency_cm-1": 301, "symmetry": "A", "relative_intensity": null, "raman_active": true, "kinetic_energy": "S 100%"}, {"frequency_cm-1": 313, "symmetry": "E (⊥ c)", "relative_intensity": 100, "raman_active": true, "kinetic_energy": "S 65%, Ga 34%", "motion": "stretches Ga–S"}, {"frequency_cm-1": 329, "symmetry": "B (∥ c)", "relative_intensity": 16, "raman_active": true, "kinetic_energy": "S 82%, Ga 18%", "motion": "stretches Ga–S"}, {"frequency_cm-1": 346, "symmetry": "A", "relative_intensity": null, "raman_active": true, "kinetic_energy": "S 100%", "motion": "stretches Ga–S"}, {"frequency_cm-1": 351, "symmetry": "E (⊥ c)", "relative_intensity": 36, "raman_active": true, "kinetic_energy": "S 83%, Ga 17%", "motion": "stretches Ga–S"}, {"frequency_cm-1": 365, "symmetry": "B (∥ c)", "relative_intensity": 43, "raman_active": true, "kinetic_energy": "S 80%, Ga 20%", "motion": "stretches Ga–S"}]}, "structure": {"cell": {"a": 5.471, "c": 10.604}, "sites": [["Cu", "2a", 0, 0, 0], ["Au", "2c", 0, 0.5, 0.25], ["Ga", "2b", 0, 0, 0.5], ["Ga", "2d", 0, 0.5, 0.75], ["S", "8g", 0.2348, 0.2662, 0.882]], "relaxed_in": "r²SCAN", "starting_structure": "a calculated one from the Open Quantum Materials Database"}, "ground_state": {"method": "r²SCAN", "program": "dft", "energy_above_hull_meV_per_atom": 60, "magnetic_order": "none"}, "notes_on_the_results": {"notes": ["The Born charges, as means over directions and each element's atoms, are 0.83 for Cu, 1.18 for Au, 2.82 for Ga and −1.91 for S. A line's dipole needn't follow from the mean Born charges, since their principal values run from −2.85 to −1.16 for S.", "The lowest vibration at Γ, at 19 cm⁻¹, is too near zero to tell whether the crystal would distort.", "The stiffness against its softest strain is too small, or too uncertain, to tell whether the structure is mechanically stable."]}, "run_times": {"this_property": ["r²SCAN DFPT Γ-point phonons, permittivity and Born charges with their ground state (8 atoms, 128 k-points, 10×10×10 k-mesh for the density and further k-points of its own for the field's response): 93 s on 16 vCPUs (Intel Xeon).", "r²SCAN DFPT Γ-point phonons with their ground state (8 atoms, 600 k-points): 84 s on 16 vCPUs (Intel Xeon).", "Together these used 47 vCPU-minutes."]}}